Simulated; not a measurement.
{"formula": "Y8FeGa2", "space_group": "C2/m", "property": "Bader charges", "method": {"name": "r²SCAN, with Bader's analysis of an all-electron density by linearised augmented plane waves (LAPW), on the structure that was relaxed by PAW", "program": "The DFT code, after a first analysis in the DFT code", "known_error": "LAPW is used since a first analysis by PAW showed a very flat density between the atoms. There a small change of the density can create, remove or multiply the electrons outside the atoms, and the DFT code warns that even a small error or strain can change an atom's charge by over 1 e. We give no figure for LAPW's own error, and these values are for one functional, one volume and one k-mesh, and for its default basis. A larger basis can still change or remove a faint maximum."}, "notes": ["Sites are numbered by element in the order of the structure's list, and are given only where an element's atoms differ by 0.05 e or more.", "A Bader charge is not an oxidation state: in a salt it's usually smaller, and in an alloy it also counts how the atoms share the space.", "Our own script averages the atoms' charges, and gives any maximum of the density on a bond between two like atoms of a non-metal or metalloid to those atoms.", "Electrons between the atoms, as in an electride, count as an atom's unless the density has a maximum there.", "The remaining notes are on the crystal's structure and ground state.", "r²SCAN puts the magnetic metals Cr, Fe and Co too low in energy beside many of their compounds, so one that has been made can seem unstable, most of all where that element is among its competing phases.", "r²SCAN can give a metal moments that are too large, or that the real one lacks, and can choose the wrong order."], "caution": "The crystal's structure or ground state is in some doubt; see the notes after the results.", "structure": {"cell": {"a": 18.397, "b": 5.023, "c": 6.667, "beta": 105.08}, "sites": [["Y", "4i", 0.0904, 0, 0.4598], ["Y", "4i", 0.1584, 0, 0.9772], ["Y", "4i", 0.2962, 0, 0.6794], ["Y", "4i", 0.4767, 0, 0.2137], ["Fe", "2a", 0, 0, 0], ["Ga", "4i", 0.3159, 0, 0.2553]], "relaxed_in": "r²SCAN", "starting_structure": "a calculated one from the Alexandria database"}, "values": {"mean_charges_e": {"Y": 1.01, "Fe": -2.83, "Ga": -2.53}, "charges_of_unlike_sites_e": {"Y1": 0.86, "Y2": 1.14, "Y3": 1.09, "Y4": 0.95}, "mean_basin_volumes_Å3": {"Y": 22.4, "Fe": 39.6, "Ga": 38.6}, "electrons_outside_the_atoms_per_formula_unit": 0.18}, "ground_state": {"method": "r²SCAN", "program": "dft", "energy_above_hull_meV_per_atom": 112, "magnetic_order": "ferromagnetic", "kind_of_order_is_decided_in_this_method": false}, "notes_on_the_results": {"notes": ["The density has maxima away from the nuclei, whose 0.18 electrons per formula unit belong to no atom.", "Those maxima are faint: on the way to a nearby nucleus the density falls by at most 0.053%. The charges of a formula unit's atoms add up to the electrons outside the atoms, and so depend on them too.", "No other run in this record confirms LAPW's figures.", "The LAPW run was spin-polarised, and its cell of 11 atoms ended with an absolute magnetisation of 4.76 μB, for the first analysis's 4.74.", "The remaining notes are on the crystal's structure and ground state.", "The magnetic order is undecided, since the lowest states are too close to rank with confidence."]}, "run_times": {"this_property": ["r²SCAN single point with Bader charges (11 atoms, 320 k-points, spin-polarised): 97 s on 16 vCPUs (AMD EPYC).", "r²SCAN all-electron LAPW single point with Bader charges (11 atoms, 320 k-points, spin-polarised): 13 min on 4 vCPUs (Intel Xeon).", "Together these used 79 vCPU-minutes."]}}